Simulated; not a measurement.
{"formula": "Fe3Sn2", "space_group": "R-3m", "property": "relaxed structure and ground state", "method": {"name": "r²SCAN+D4", "program": "dft", "in_general": "The crystal is relaxed with density functional theory in a plane-wave PAW code, using r²SCAN+D4, with spin. That is r²SCAN, a meta-GGA functional, with the D4 correction for dispersion forces. DFT starts from a learned potential's guess (PET-MAD or PET-OMat) where that lies near the starting structure, and from the starting structure too where the guess goes far. A few collinear magnetic orders are tried wherever a moment survives, and the relaxation keeps the starting symmetry unless such an order lowers it. All this is at 0 K, for perfectly ordered crystals, without zero-point energy, spin–orbit coupling or a Hubbard U. D4 adds an attraction between pairs of atoms, whose strength goes by their elements, their numbers of neighbours and their estimated charges, and a term for triples. For many elements the pairs' strength can change abruptly with the number of neighbours, which put steps of up to 40 meV per atom in the energies of their measured crystals as we scaled the cells. Such steps turned up with Be, Na, Mg, K, Ca, Cr, Mn, Fe, Co, Ni, Rb, Sr, Tc, Ru, Pd, In, Sn, Cs, Ba, Eu, Re, Os, Tl and Pb, though seldom with some of them. Smaller ones, of up to about 7 meV per atom, also turned up with some of the other elements, most often Mo and W.", "caveats": ["Grey tin, the reference for Sn, really lies about 0.02 eV per atom below white tin, the metal (Mehl et al., arXiv:2010.07168), and r²SCAN makes that 0.13. So a metal's formation energy can be about 0.1 eV too high for each Sn atom, as our fit to measured intermetallics also finds, with a wide scatter. That changes its energy above competing phases only as far as elemental Sn is one of those competing phases.", "In our tests, without D4, r²SCAN made most magnetic metals' net moments too large, a few by over half. A weak moment can be several times too large, and even a large one may not be real.", "r²SCAN puts the magnetic metals Cr, Fe and Co too low in energy beside many of their compounds, so one that has been made can seem unstable, most of all where that element is among its competing phases. In our tests, the formation energies of CoSb, Co₂P, Zr₂Co, HfCo₂, FeGe, FeSi and Cr₃Si lay about 0.1 to 0.2 eV per atom above measured ones, but those of Pt's alloys with Cr or Fe (CrPt₃, FePt, FePt₃ and Fe₃Pt) lay about as far below."]}, "notes": ["r²SCAN puts the magnetic metals Cr, Fe and Co too low in energy beside many of their compounds, so one that has been made can seem unstable, most of all where that element is among its competing phases. In our tests, the formation energies of CoSb, Co₂P, Zr₂Co, HfCo₂, FeGe, FeSi and Cr₃Si lay about 0.1 to 0.2 eV per atom above measured ones, but those of Pt's alloys with Cr or Fe (CrPt₃, FePt, FePt₃ and Fe₃Pt) lay about as far below. Grey tin, the reference for Sn, really lies about 0.02 eV per atom below white tin, the metal (Mehl et al., arXiv:2010.07168), and r²SCAN makes that 0.13. So a metal's formation energy can be about 0.1 eV too high for each Sn atom, as our fit to measured intermetallics also finds, with a wide scatter. That changes its energy above competing phases only as far as elemental Sn is one of those competing phases.", "In our tests, without D4, r²SCAN made most magnetic metals' net moments too large, a few by over half. A weak moment can be several times too large, and even a large one may not be real.", "The dispersion term of r²SCAN+D4 can change abruptly with an atom's number of neighbours. As we scaled measured crystals' cells, this put steps of up to 39 meV per atom in the energies of some with Fe, and of up to 7 meV per atom in the energies of some with Sn. We didn't check this crystal or its elements' references for such a step. One could make its cell and energy wrong."], "values": {"volume_Å3_per_atom": 16.21, "density_g_per_cm3": 8.3, "formation_energy_eV_per_atom": 0.05, "band_gap_eV": 0.0, "magnetic_order": "ferromagnetic", "net_spin_moment_μB_per_formula_unit": 7.24, "largest_atomic_spin_moment_μB": 2.61}, "structure": {"cell": {"a": 5.316, "c": 19.868}, "sites": [["Fe", "18h", 0.16, 0.84, 0.4471], ["Sn", "6c", 0, 0, 0.1037], ["Sn", "6c", 0, 0, 0.3303]], "relaxed_in": "r²SCAN+D4", "starting_structure": "a calculated one from the Materials Project", "before_relaxation": {"space_group": "R-3m", "cell": {"a": 5.327, "c": 20.003}, "sites": [["Fe", "18h", 0.1595, 0.8405, 0.4469], ["Sn", "6c", 0, 0, 0.1046], ["Sn", "6c", 0, 0, 0.3303]]}}, "notes_on_the_results": {"notes": ["Relaxed Fe₃Sn₂: space group R-3m, 10 atoms in the primitive cell, 16.21 Å³ per atom, 8.30 g/cm³", "Neighbours: Fe has 6 Fe (2 at 2.55, 2 at 2.57 and 2 at 2.76 Å) and 5 Sn at 2.67 to 2.80 Å. Sn1 has 9 Fe (6 at 2.67 and 3 at 2.80 Å). Sn2 has 6 Fe (3 at 2.72 and 3 at 2.75 Å) and 3 Sn at 3.07 Å.", "Formation energy: 0.050 eV per atom, from ferromagnetic bcc Fe (space group Im-3m) and grey Sn (space group Fd-3m).", "Magnetism: ferromagnetic, with a net moment of 7.24 μB per formula unit (μ₀M = 1.042 T). The moments within atomic spheres, whose radii are about 0.4 of each atom's shortest bond and so grow with it, are Fe 2.61, Sn1 −0.11, Sn2 −0.08 μB.", "This is the lowest state found from 11 collinear starts. On the structure relaxed from parallel spins, rougher runs with fewer k-points give the states these energies in meV per Fe, by the share of Fe–Fe pairs that are opposed: parallel, 0; none at 2.56 Å, none at 2.76 Å and all at 4.53 Å, +16.5; none at 2.56 Å, 2/3 at 2.76 Å and 1/3 at 4.53 Å, +96; half at 2.56 Å, none at 2.76 Å and none at 4.53 Å, +144. With each relaxed and with the full k-points, the best other state lies 10.5 meV per Fe higher. The list leaves out further states, from +148 up.", "Band gap (r²SCAN+D4): none, so it is a metal. The density of states at the Fermi level, averaged over about 0.1 eV, is 0.55 per eV per atom. Its spin polarisation is 25%, in favour of the minority spin."]}, "run_times": {"this_calculation": ["r²SCAN+D4 single point, 5 runs (10 atoms): from 8 s (108 k-points, spin-polarised) to 31 s (196 k-points, spin-polarised, light settings) on 4 vCPUs, summing to 97 s.", "r²SCAN+D4 single point, 11 runs (spin-polarised): from 5 s (20 atoms, 98 k-points, light settings) to 19 s (20 atoms, 392 k-points) on 16 vCPUs, summing to 2.1 min.", "r²SCAN+D4 relaxation, 6 runs (spin-polarised): from 11 s (10 atoms, 245 k-points, 6 steps) to 59 s (20 atoms, 120 k-points, 7 steps) on 16 vCPUs, summing to 3.3 min.", "r²SCAN+D4 single point with band energies (10 atoms, 784 k-points, bands at 165 k-points, spin-polarised): 19 s on 16 vCPUs (AMD EPYC).", "Together these used 98 vCPU-minutes."]}}